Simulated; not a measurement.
{"formula": "La4RuPd2", "space_group": "C2/m", "property": "relaxed structure and formation energy", "method": {"name": "r²SCAN", "program": "dft", "known_error": "On alloys and other crystals with few anions or none in our tests, it missed measured formation enthalpies by 0.05 eV per atom and volumes by 1.5% on average. Its competing phases and elements may have used any of our builds. Put on one zero, their energies agreed within 0.13 meV per atom in nine of ten, but about one magnetic run in fifty ended in another state."}, "notes": ["The hull is built from a list of measured and predicted phases of these elements, in the same method. Most of those were relaxed by a learned potential and then loosely by DFT, which in a few left the potential's cell as it was.", "In our tests the cohesive energies of 22 transition metals missed by 0.4 eV per atom on average, and a compound carries its elements' errors in proportion.", "The states at the Fermi level are averaged over about 0.1 eV.", "A label such as La1 counts that element's sites, in the structure's order.", "The formation energy is relative to double hcp La, hcp Ru and fcc Pd (ferromagnetic in r²SCAN, unlike the real metal; the moments lower that metal by about 10 meV per Pd atom).", "Our list of phases has no other structure of this formula, so none was compared."], "values": {"formation_energy_eV_per_atom": -0.588, "energy_above_hull_meV_per_atom": 31, "cohesive_energy_eV_per_atom": 4.91, "band_gap_eV": 0.0, "states_at_fermi_level_per_eV_per_atom": 0.65, "unenhanced_sommerfeld_coefficient_mJ_per_K2_per_mol_of_atoms": 1.53, "density_g_per_cm3": 7.31, "volume_Å3_per_atom": 28.22, "magnetic_order": "none", "dimensions_of_bonding": 3, "is_polar": false, "nearest_neighbours_Å": {"La–Ru": 2.76, "Pd–Pd": 2.92}, "neighbours": {"La1": "1 Ru at 2.76 Å, 4 Pd (2 at 3.09 and 2 at 3.18 Å) and 8 La at 3.77 to 4.07 Å", "La2": "2 Ru at 2.86 Å, 3 Pd (2 at 3.11 and 1 at 3.15 Å) and 10 La at 3.86 to 4.07 Å", "Ru": "6 La (2 at 2.76 and 4 at 2.86 Å) [octahedron]", "Pd": "1 Pd at 2.92 Å and 7 La at 3.09 to 3.18 Å"}, "lowest_mixture_of_other_formulas": [{"formula": "LaPd", "space_group": "Cmcm", "share_of_atoms": 0.571, "formation_energy_eV_per_atom": -0.844, "structure_is_from": "the Materials Project"}, {"formula": "La2Ru", "space_group": "Pnma", "share_of_atoms": 0.429, "formation_energy_eV_per_atom": -0.319, "structure_is_from": "OQMD"}], "energy_above_that_mixture_meV_per_atom": 31}, "structure": {"cell": {"a": 13.731, "b": 4.068, "c": 8.754, "beta": 126.1}, "sites": [["La", "4i", 0.0689, 0, 0.3669], ["La", "4i", 0.3277, 0, 0.9125], ["Ru", "2a", 0, 0, 0], ["Pd", "4i", 0.3824, 0, 0.3161]], "relaxed_in": "r²SCAN", "before_relaxation": {"source": "a calculated one from the Alexandria database", "space_group": "C2/m", "cell": {"a": 13.541, "b": 4.109, "c": 8.788, "beta": 125.8}, "sites": [["La", "4i", 0.0715, 0, 0.3687], ["La", "4i", 0.3279, 0, 0.9154], ["Ru", "2a", 0, 0, 0], ["Pd", "4i", 0.3816, 0, 0.3174]]}}, "notes_on_the_results": {"notes": ["DFT reaches this structure both by itself and after a learned potential has taken the relaxation's first steps. No distortion of lower symmetry was looked for, except any that an order of spins or orbitals brings, so the crystal may be unstable against one.", "No lower state came from starting with parallel or opposed spins."]}, "run_times": {"relaxation_and_ground_state": ["The learned potential PET-MAD, first guess at the structure, which DFT may not use (7 atoms): 12 s on 4 vCPUs (AMD EPYC).", "r²SCAN single point, 10 runs (7 atoms): from 12 s (192 k-points, light settings) to 41 s (160 k-points, spin-polarised, light settings) on 4 vCPUs (AMD EPYC), summing to 3.8 min.", "r²SCAN single point, 3 runs: from 12 s (7 atoms, 480 k-points) to 55 s (14 atoms, 80 k-points, spin-polarised, light settings) on 16 vCPUs (AMD EPYC), summing to 1.8 min.", "r²SCAN relaxation, 2 runs (7 atoms): 12 s (225 k-points, 4 steps) and 21 s (200 k-points, 10 steps) on 16 vCPUs (AMD EPYC).", "r²SCAN relaxation (7 atoms, 81 k-points, 4 steps): 17 s on 4 vCPUs (AMD EPYC).", "r²SCAN single point with band energies (7 atoms, 240 k-points, bands at 315 k-points): 16 s on 16 vCPUs (AMD EPYC).", "Together these used 59 vCPU-minutes."]}}